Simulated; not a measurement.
{"title": "Selective deposition: Ru(dmbd)(CO)₃ [tricarbonyl(2,3-dimethylbutadiene)ruthenium] on a layer of the inhibitor SiMe₃(NMe₂) [(dimethylamino)trimethylsilane] on methylated amorphous SiO₂ (a model of SiOCH), with 2.8 Si–CH₃ and 1.4 OH per nm²", "layer": {"each_molecule_binds_by": "SiMe₃(NMe₂) + H* → SiC₃H₉* + C₂H₇N", "molecules_in_the_full_cell": 1, "molecules_per_nm2": 0.7, "note": "The layer is taken as given here, whether or not it would form and last at a process's temperature."}, "notation": "A star marks what is bound to the surface, and an inhibitor's group is written as its formula in square brackets.", "series": [{"series": "Selective deposition: Ru(dmbd)(CO)₃ [tricarbonyl(2,3-dimethylbutadiene)ruthenium] on a layer of SiMe₃(NMe₂) [(dimethylamino)trimethylsilane] on each surface", "what_changes": "the surface"}, {"series": "Selective deposition: each precursor on a layer of SiMe₃(NMe₂) [(dimethylamino)trimethylsilane] on methylated amorphous SiO₂ (a model of SiOCH), with 2.8 Si–CH₃ and 1.4 OH per nm²", "what_changes": "the precursor"}, {"series": "Selective deposition: Ru(dmbd)(CO)₃ [tricarbonyl(2,3-dimethylbutadiene)ruthenium] on a layer of each inhibitor on methylated amorphous SiO₂ (a model of SiOCH), with 2.8 Si–CH₃ and 1.4 OH per nm²", "what_changes": "the inhibitor"}], "method": {"slab": "The slab was cut from a glass that the learned potential PET-MAD-S 1.6 quenched from the melt, and that r²SCAN+rVV10 relaxed to zero stress. Its lower part is held, and the cut bonds there are capped with H or OH. That potential chose which silanols to condense, and CH₃ then took the place of four of the six OH that were left. One OH lies in the open, and the other is sheltered, on a Si that also bears a CH₃. r²SCAN+rVV10 relaxed that, and found none of a learned potential's annealed forms lower. Learned potentials proposed the layer's packing. For this record DFT relaxed all but the 34 held atoms of the slab's 121 (Si₃₀C₇H₂₈O₅₆), in a periodic cell of 12.05 by 12.04 Å at 91° (1.45 nm²) that is 27.5 Å high.", "dft": "Plane-wave PAW DFT in our DFT code, with a cutoff of 540 eV (around which the plane waves fade out), the Γ point alone, Gaussian smearing of 0.01 eV and a dipole correction. Each gas is one molecule in a box, at the same cutoff. Structures were converged on r²SCAN+rVV10's own forces, to 0.05 eV/Å, or at worst 0.1, unless a doubt says otherwise, by our optimiser, in which a learned potential only chooses the next point. Each energy is then a single point with a search for lower electronic states, magnetic ones included. The values in HSE06-D3(BJ), optB88-vdW, rev-vdW-DF2 and ωB97M-V are such single points on r²SCAN+rVV10's structures, and not those methods' own minima or saddles. VASP 6.6.1 repeated r²SCAN+rVV10's single points, with its own PAW datasets and a cutoff of 600 eV.", "search": "The structures were proposed by the potential PET-MAD (PET-MAD-S 1.6, learned from r²SCAN without spin), with D3(BJ) added. For binding, the whole precursor was dropped on the layer from up to 32 starts, and the lowest were briefly annealed with the layer. A reaction's own start counts as bound too, unless the potential's way in to it has a hump that would hinder it. A lower start behind such a hump is noted, or listed as a reaction if it binds by over 1.8 eV. Each search's energies count from the lowest, in DFT, of a few forms of the layer alone, among them any lower one that it had itself made. These reactions were searched, unless a note says otherwise: the sort that is fastest on the clean face and up to two others, at the roomiest places that the layer leaves, and the likeliest of a few sorts of attack on the inhibitor. For each, the precursor was lowered into the layer from up to 32 starts, held with its bonds half made, and annealed. The lowest structures were climbed to saddles, or scanned along those bonds. Where the top was low, the precursor was also drawn back out by stages, to look for a higher point on its way in. DFT then converged the best path's top and its products, but didn't follow the path between them. A saddle has a negative curvature in DFT along the reacting bonds, and may have soft unstable motions besides. Where none was reached, the top is a structure that springs held, without the springs' energy, which can lie above or below the true saddle. Where the way in has a top too, the values are for the one whose free energy at 500 K is estimated to be higher, and each rate takes whichever is higher by its own method and temperature. A second learned potential also annealed some of the best structures, and its structure is used where DFT found that clearly lower. A lower pose or path, or another reaction altogether, may exist.", "states": "All of these are r²SCAN+rVV10's, unless a key names another method. An atom's number is its place in the cell, and a bonded neighbour is any atom within about 1.3 times the sum of the covalent radii, which at a saddle can be a mere contact. Energies count from the surface before the step, with any arriving gas far away. A slab's gap and edges are those of the whole thin slab at its k-points, surface states and underside included, so they aren't the material's own. The dipole is the whole cell's, and is positive where its positive end is on top. The room above a site is the mean distance to the inhibitors' nearest heavy atom from points 1.5, 3 and 4.5 Å above it, each counted up to 6 Å. Positions are those of the precursor and the atoms that hold it, with the vacuum along +z.", "rates": "Rates are by transition-state theory, from each named method's energies on r²SCAN+rVV10's structures, with a value for each temperature. The spread is the range of the methods' logarithms. rev-vdW-DF2 and optB88-vdW are close kin, so their agreement shows little. Gases are ideal, with their translation, rigid rotation, symmetry number and spin. Vibrations from the clean face are r²SCAN+rVV10's harmonic ones for the same sort of state without the inhibitor, so they leave out any entropy that crowding takes. Estimated vibrations come from a rule of ours, which turns a gas's rigid motions into soft vibrations and is fitted to calculated ones, so their prefactors are only typical ones. On 919 calculated states, most of them outside that fit, it misses the free energy's thermal part by 12% on average (about 13-fold in a rate at 280 °C), and by far more with bulky ligands, so it's shifted to match a like calculated state where there is one. For a bulky precursor that is bonded or reacting on an insulator's layer, that shift instead comes from fits of ours to how tightly its structure is held, made on about 4,000 calculated states. With each face left out in turn, they miss those states' thermal part by 5% on average (about threefold in a rate at 250 °C). They're less sure in the most crowded states, and at a top that is no saddle. Every site is taken to cover 0.2 nm², to match the calculated one, to ignore its neighbours and to trap each molecule that strikes it while it's empty. Desorption follows from that by detailed balance. “At once” marks a constant over kT/h, about 10¹³ s⁻¹, where this theory fails and no spread is given. A reaction's rate is how fast an unreacted site is converted for good, if that were its only reaction. A product can fall back until its by-product leaves, or until a further step uses it up, which is assumed to take a second. Only the time that a site spends unreacted is counted, so a rate can exceed that step's. The rate includes the wait for a molecule, so it can't exceed the collisions, and methods that all reach that limit may still differ on the barrier. Tunnelling, other conformers and a weakly bound molecule's free gliding are left out, so the spread isn't the whole error. These are single steps on an ideal face, and not rates of growth."}, "known_errors": ["This method's transition states missed our check against measurements: r²SCAN+rVV10 put 18 of 19, mostly of small molecules on silicon and metals, lower against the gas than experiments do, and was off by 0.38 eV on average (76% of their mean size, or 3.7 decades in a rate at 250 °C), and rev-vdW-DF2 by 0.30 eV (59%). A second check judged r²SCAN+rVV10's mean errors by pass marks that we fixed beforehand. Its measurements are mostly of small molecules, and its desorptions mostly of weakly bound ones, near 200 K. The 55 free-energy barriers to desorption from metals were 22% off, mostly too high, which passes, but is no better than guessing one value for all (rev-vdW-DF2 was 30% off, mostly too low, and misses). Without Au and Ag r²SCAN+rVV10's error is 32%, which would miss. The 31 on bare oxides and graphite were 18% off, which passes (rev-vdW-DF2 was 29% off, and misses). The 20 prefactors of desorption were 1.5 decades off, mostly too high, which only just passes, but is no better than guessing one value for all. The 16 free-energy barriers to a first reaction on metals were 26% off, mostly too low, which misses (rev-vdW-DF2 was 26% off, mostly too low, and misses). The 14 free-energy barriers to a layer's decomposition on metals were 51% off, mostly too high, which misses, and is no better than guessing one value for all (rev-vdW-DF2 was 50% off, and misses). The worst was four times too high, in a perfect layer that left its fragments no free site, and 3 more layers gave no value. The 10 chances that a precursor reacts at a collision were 4.2 decades off, too high in 8, which misses, and is no better than guessing one value for all (rev-vdW-DF2 was 4.0 decades off, too high in 8, and misses). About half of those references are our estimates from the dose that saturates a face, whereas the calculation is for its best site. The 12 chances that H₂ or CH₄ reacts at a collision with a metal were 1.6 decades off, too high in 12, which passes (rev-vdW-DF2 was 1.0 decades off, too high in 10, and passes). The 43 full layers' densities were 27% off, which misses. On metals the outcome was right for 42 of 43 molecules that react on heating, and 18 of 27 that leave whole, which misses. Another 5 of its slowest cases hadn't ended. No rate was checked for a precursor of Mo, Ru or Hf, on a native oxide, or for any precursor on a layer.", "The layer is one packing in a small periodic cell, on an ideal slab, and a missing molecule repeats in every cell. A real layer has a range of gaps, and boundaries and dirt, and can spread aside to make room. A co-reactant can also change it, as by hydrolysing a silane's remaining ligands. So these numbers don't say whether a real film grows. No barrier in a layer has been checked against a measurement.", "Forty cases on layers were searched again, from another seed and with twice the effort. In r²SCAN+rVV10, 76 bound states moved by 0.06 eV on average (5% of the binding), and three were lower by 0.2 to 0.9 eV. 126 reactions' tops moved by 0.15 eV (13% of their mean distance from the gas's level): 12 were lower by 0.2 to 1.3 eV, and 14 higher by 0.2 to 1.0. So the fastest rate at 250 °C moved over a hundredfold on 17 of 75 faces. Both searches share their potentials and their rules for sites, and can miss the same path.", "Outside the rates, energies are electronic ones, extrapolated to no smearing, with no zero-point, thermal or entropy terms and no spin–orbit coupling. They hold for this slab and coverage, and the slab's size wasn't varied for this case.", "These are calculated steps on ideal slabs, and no forecast of whether or where a film grows, even where the methods agree. A rule that we built on such steps called 22 of 50 published cases of selective deposition rightly (44%), where always saying “no selectivity” gets 25.", "The SiOCH slab may not be in its lowest form. "], "doubts": ["This is one patch of 1.5 nm² of one glass, whose sites differ from each other and from other patches'. It has strained small rings, and hollows about 5 Å deep. Its methyls are all on top, where a real low-k film also has them inside, and often pores."], "on_the_full_layer": {"the_layer_alone": {"room_above_the_roomiest_site_Å": 6.0, "gap_eV": {"r²SCAN+rVV10": 5.81, "HSE06-D3(BJ)": 6.68}, "band_edges_from_the_vacuum_eV": {"r²SCAN+rVV10": {"highest_filled": -7.05, "lowest_empty": -1.24}, "HSE06-D3(BJ)": {"highest_filled": -7.72, "lowest_empty": -1.04}}, "dipole_e_Å": 0.0}, "binding": {"value": {"quantity": "adsorption energy of the whole precursor, which is negative where it binds", "eV": {"r²SCAN+rVV10": -0.6, "HSE06-D3(BJ)": -0.65, "optB88-vdW": -0.79, "rev-vdW-DF2": -0.47, "ωB97M-V": -0.68, "r²SCAN+rVV10 in VASP": -0.62}, "agreement": "The slab's 5 methods with dispersion agree on the sign, and span 0.32 eV, or 53% of r²SCAN+rVV10's value."}, "held_by": "no bond or hydrogen bond, going by distances", "shortest_distances_Å": {"its O to the face's Si": 3.23}, "height_of_its_Ru_above_the_undisturbed_layer's_highest_heavy_atom_Å": -0.2, "bader_charge_of_the_bound_molecule_e": -0.01}, "reactions": [{"sort": "addition of the face's O–H to its dmbd ligand and its Ru", "equation": "O–H* + Ru(dmbd)(CO)₃ → O–Ru(CO)₃(dmbd·H)*", "outcome": "DFT converged a saddle. On the way in between the inhibitors, the potential found no hump that lay above both its own top of the reaction and a level 1.1 eV under the gas.", "doubts": ["Some of these results are doubtful; see the notes after them."], "values": [{"quantity": "energy of the saddle, from the layer and the gas apart", "eV": {"r²SCAN+rVV10": 1.3, "HSE06-D3(BJ)": 1.32, "optB88-vdW": 1.02, "rev-vdW-DF2": 1.32, "ωB97M-V": 1.32, "r²SCAN+rVV10 in VASP": 1.29}, "agreement": "The slab's 5 methods with dispersion agree on the sign, and span 0.30 eV, or 23% of r²SCAN+rVV10's value."}, {"quantity": "barrier, from the bound precursor to the saddle", "eV": {"r²SCAN+rVV10": 1.91, "HSE06-D3(BJ)": 1.97, "optB88-vdW": 1.81, "rev-vdW-DF2": 1.79, "ωB97M-V": 1.99, "r²SCAN+rVV10 in VASP": 1.91}, "agreement": "The slab's 5 methods with dispersion span 0.20 eV, or 10% of r²SCAN+rVV10's value."}, {"quantity": "that top less the same reaction's on the clean face, each from its own reactants apart, in its own cell and at its own best site, which needn't be the same one", "eV": {"r²SCAN+rVV10": 0.77, "HSE06-D3(BJ)": 0.81, "optB88-vdW": 0.72, "rev-vdW-DF2": 0.72, "ωB97M-V": 0.81}, "agreement": "The slab's 5 methods with dispersion agree on the sign, and span 0.09 eV, or 12% of r²SCAN+rVV10's value."}, {"quantity": "reaction energy with all the products on the surface, from the layer and the gas apart", "eV": {"r²SCAN+rVV10": 0.13, "HSE06-D3(BJ)": 0.25, "optB88-vdW": -0.11, "rev-vdW-DF2": 0.29, "ωB97M-V": 0.08, "r²SCAN+rVV10 in VASP": 0.12}, "agreement": "The slab's 5 methods with dispersion disagree on the sign, and span 0.40 eV, or 308% of r²SCAN+rVV10's value."}], "states": [{"state": "the reaction's top", "energy_eV": 1.3, "lengths_Å": {"H108–C123": 1.28, "Ru122–O107": 2.89, "O107–H108": 1.44, "Ru122–C123": 2.37}, "height_of_its_Ru_above_the_undisturbed_layer's_highest_heavy_atom_Å": -0.2, "bonded_neighbours_Å": {"O107": "Si72 1.59", "H108": "C123 1.28", "Ru122": "C141 1.85, C139 1.92, C143 1.98, C124 2.17, C128 2.22, C126 2.23, C123 2.37", "C123": "H129 1.09, H130 1.10, H108 1.28, C124 1.50, Ru122 2.37"}, "bader_charges_e": {"O107": -1.49, "H108": 0.33, "Ru122": 0.97, "C123": -0.25}, "gap_eV": {"r²SCAN+rVV10": 3.57, "HSE06-D3(BJ)": 4.61}, "dipole_e_Å": 0.4}, {"state": "the products on the surface", "energy_eV": 0.13, "lengths_Å": {"H108–C123": 1.08, "Ru122–O107": 2.09, "O107–H108": 2.33, "Ru122–C123": 3.18}, "height_of_its_Ru_above_the_undisturbed_layer's_highest_heavy_atom_Å": -0.6, "bonded_neighbours_Å": {"O107": "Si72 1.59, Ru122 2.09", "H108": "C123 1.08", "Ru122": "C141 1.86, C139 1.92, C143 1.93, C128 2.25, C126 2.30, C124 2.36, O107 2.09", "C123": "H108 1.08, H129 1.09, H130 1.09, C124 1.50"}, "bader_charges_e": {"O107": -1.48, "H108": 0.04, "Ru122": 1.08, "C123": 0.06}, "gap_eV": {"r²SCAN+rVV10": 3.78, "HSE06-D3(BJ)": 4.74}, "dipole_e_Å": 0.35}], "notes_on_the_results": {"doubts": ["Its saddle wasn't followed down to the reactants and the products."]}}, {"sort": "loss of its CO to the gas", "equation": "Ru(dmbd)(CO)₃ → Ru(dmbd)(CO)₂* + CO"}], "not_searched": ["No attack on the inhibitor was searched, since none of the usual sorts suits it and this precursor."], "rates": {"celsius": [150, 250, 350], "gas_pressure_Pa": 10, "log10_collisions_with_a_site_per_second": [4.2, 4.1, 4.1], "the_whole_molecule": {"vibrations": "estimated", "entropy_of_adsorption_J_per_mol_K_at_250_C_and_1_bar": -201, "desorption": {"log10_rate_constant_per_second": {"r²SCAN+rVV10": [12.6, "at once", "at once"], "rev-vdW-DF2": ["at once", "at once", "at once"], "optB88-vdW": [10.3, 11.9, 12.9], "HSE06-D3(BJ)": [12.0, "at once", "at once"], "ωB97M-V": [11.7, 13.0, "at once"]}}, "log10_share_of_sites_taken_if_it_did_not_react": {"r²SCAN+rVV10": [-8.4, -9.6, -10.4], "rev-vdW-DF2": [-10.0, -10.9, -11.4], "optB88-vdW": [-6.1, -7.8, -8.8], "HSE06-D3(BJ)": [-7.8, -9.1, -10.0], "ωB97M-V": [-7.5, -8.9, -9.8], "spread": [3.9, 3.1, 2.6]}}, "reactions": [{"equation": "O–H* + Ru(dmbd)(CO)₃ → O–Ru(CO)₃(dmbd·H)*", "note": "By r²SCAN+rVV10 at 150 °C its product mostly falls back, so its rate rests on the assumed further step, and would be higher if that is quicker.", "vibrations": "estimated", "over_its_transition_state_from_the_bound_molecule": {"log10_prefactor_per_second_at_250_C": 12.7, "arrhenius_activation_energy_eV_at_250_C": {"r²SCAN+rVV10": 1.79, "rev-vdW-DF2": 1.67, "optB88-vdW": 1.69, "HSE06-D3(BJ)": 1.86, "ωB97M-V": 1.88}, "log10_rate_constant_per_second": {"r²SCAN+rVV10": [-8.6, -4.6, -1.8], "rev-vdW-DF2": [-7.2, -3.4, -0.8], "optB88-vdW": [-7.5, -3.6, -1.0], "HSE06-D3(BJ)": [-9.4, -5.2, -2.3], "ωB97M-V": [-9.6, -5.4, -2.5], "spread": [2.4, 2.0, 1.7]}}, "log10_reverse_rate_constant_per_second": {"r²SCAN+rVV10": [0.4, 2.8, 4.5], "rev-vdW-DF2": [2.2, 4.3, 5.7], "optB88-vdW": [1.0, 3.3, 4.9], "HSE06-D3(BJ)": [1.6, 3.8, 5.3], "ωB97M-V": [-0.2, 2.3, 4.0], "spread": [2.4, 2.0, 1.7]}, "log10_rate_of_first_reaching_its_product_per_site_per_second": {"r²SCAN+rVV10": [-17.0, -14.2, -12.2], "rev-vdW-DF2": [-17.2, -14.3, -12.3], "optB88-vdW": [-13.6, -11.4, -9.8], "HSE06-D3(BJ)": [-17.3, -14.3, -12.3], "ωB97M-V": [-17.2, -14.3, -12.2], "spread": [3.7, 2.9, 2.5]}, "log10_rate_per_site_per_second_if_it_were_the_only_reaction": {"r²SCAN+rVV10": [-17.6, -17.0, -16.6], "rev-vdW-DF2": [-19.4, -18.6, -18.0], "optB88-vdW": [-14.7, -14.7, -14.7], "HSE06-D3(BJ)": [-18.9, -18.1, -17.6], "ωB97M-V": [-17.4, -16.6, -16.3], "spread": [4.7, 3.9, 3.3]}}, {"equation": "Ru(dmbd)(CO)₃ → Ru(dmbd)(CO)₂* + CO"}]}}, "run_times": ["annealing of the layer with the learned potential PET-MAD and D3(BJ) (121 atoms): 353 s on 16 vCPUs (AMD EPYC).", "search for the precursor's poses on the layer with the learned potential PET-MAD and D3(BJ) (144 atoms): 853 s on 16 vCPUs (Intel Xeon).", "search for the precursor's reaction in the layer with the learned potential PET-MAD and D3(BJ), 2 runs (144 atoms): 2,752 to 3,293 s each on 16 vCPUs (Intel Xeon).", "r²SCAN+rVV10 relaxation of a molecule in our DFT code, with the learned potential PET-MAD choosing the steps (23 atoms): 43 s on 16 vCPUs (AMD EPYC).", "r²SCAN+rVV10 single point of a molecule in our DFT code, with a search for lower electronic states (23 atoms): 45 s on 16 vCPUs (AMD EPYC).", "r²SCAN+rVV10 relaxation in our DFT code, with the learned potential PET-MAD choosing the steps, 8 runs (121 to 144 atoms): 27 to 306 s each on 16 vCPUs (AMD EPYC, Intel Xeon).", "anneals by molecular dynamics, and relaxations with a learned potential, and not DFT, 4 runs (144 atoms): 122 to 162 s each on one shared H100.", "r²SCAN+rVV10 single point in our DFT code, with a search for lower electronic states, 7 runs (121 to 144 atoms): 67 to 107 s each on 16 vCPUs (AMD EPYC, Intel Xeon).", "r²SCAN+rVV10 search for a saddle in our DFT code, with the learned potential PET-MAD choosing the steps, 3 runs (144 atoms): 110 to 717 s each on 16 vCPUs (AMD EPYC, Intel Xeon).", "r²SCAN+rVV10 relaxation of a molecule in our DFT code, with the learned potential PET-MAD choosing the steps (2 atoms): 14 s on 8 vCPUs (AMD EPYC).", "r²SCAN+rVV10 single point of a molecule in our DFT code, with a search for lower electronic states (2 atoms): 18 s on 8 vCPUs (AMD EPYC).", "rev-vdW-DF2 single point in our DFT code, with a search for lower electronic states (121 atoms): 69 s on 16 vCPUs (Intel Xeon).", "optB88-vdW single point in our DFT code, with a search for lower electronic states (121 atoms): 55 s on 16 vCPUs (AMD EPYC).", "HSE06-D3(BJ) single point in our DFT code, with a search for lower electronic states (121 atoms): 25 s on one H200.", "ωB97M-V single point in our DFT code, with a search for lower electronic states (121 atoms): 34 s on one H200.", "rev-vdW-DF2 single point of a molecule in our DFT code, with a search for lower electronic states (23 atoms): 19 s on 16 vCPUs (AMD EPYC).", "optB88-vdW single point of a molecule in our DFT code, with a search for lower electronic states (23 atoms): 19 s on 16 vCPUs (AMD EPYC).", "HSE06-D3(BJ) single point of a molecule in our DFT code, with a search for lower electronic states (23 atoms): 10 s on one H200.", "ωB97M-V single point of a molecule in our DFT code, with a search for lower electronic states (23 atoms): 23 s on one H200.", "rev-vdW-DF2 single point of a molecule in our DFT code, with a search for lower electronic states (2 atoms): 12 s on 8 vCPUs (AMD EPYC).", "optB88-vdW single point of a molecule in our DFT code, with a search for lower electronic states (2 atoms): 10 s on 8 vCPUs (AMD EPYC).", "HSE06-D3(BJ) single point of a molecule in our DFT code, with a search for lower electronic states (2 atoms): 11 s on 8 vCPUs (AMD EPYC).", "ωB97M-V single point of a molecule in our DFT code, with a search for lower electronic states (2 atoms): 28 s on 8 vCPUs (AMD EPYC).", "rev-vdW-DF2 single points on 6 structures in our DFT code, with a search for lower electronic states (144 atoms): 334 s on 16 vCPUs (AMD EPYC).", "optB88-vdW single points on 6 structures in our DFT code, with a search for lower electronic states (144 atoms): 275 s on 16 vCPUs (AMD EPYC).", "HSE06-D3(BJ) single points on 6 structures in our DFT code, with a search for lower electronic states (144 atoms): 85 s on one H100.", "ωB97M-V single points on 6 structures in our DFT code, with a search for lower electronic states (144 atoms): 202 s on one H100."]}